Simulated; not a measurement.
{"formula": "AgIn2PSe2", "space_group": "I-4m2", "property": "point defect", "of": {"defect": "P vacancy"}, "method": {"name": "DD-RSH-CAM supercell at one k-point, with the atoms held where r²SCAN+rVV10 left them after a search in PBEsol, and corrected for its size", "program": "VASP 6.6.1, with our DFT code for the band gap and the permittivities, and pydefect 0.10.1 for the correction", "known_error": "Seven anion vacancies' levels were 0.2 eV from measured ones on average."}, "notes": ["Those differ slightly, which adds to the error of any difference between the runs, and can by itself fail a check.", "VASP then ran DD-RSH-CAM on four of the defect's structures and on the perfect cell, with the atoms held. Those are the states that were stable in r²SCAN or might become so, and the hybrid hasn't tested any other charge. The valence-band top is the perfect cell's highest level, moved by r²SCAN's step from its k-point to the true top, and the gap of 1.1 eV is DD-RSH-CAM's by our DFT code. DD-RSH-CAM's share of exact exchange falls from 100% at short range to 11% at long range, which is the inverse of the crystal's electronic permittivity, and is half way between at 0.4 Å.", "The remaining notes are on the crystal's structure and ground state.", "r²SCAN+rVV10 puts Cu's and Ag's filled d levels too high, so such a compound's gap is typically 0.6 to 1.1 eV too narrow, and can close."], "caution": "Some of these results are doubtful; see the notes after them.", "values": {"host_band_gap_eV": 1.11, "stable_charges": [1, -1], "further_charges_may_be_stable": true, "transition_levels": [{"charges": "+1/-1", "above_valence_band_eV": 1.02, "below_conduction_band_eV": 0.08}]}, "structure": {"cell": {"a": 4.18, "c": 18.456}, "sites": [["Ag", "2a", 0, 0, 0], ["In", "4e", 0, 0, 0.3289], ["P", "2c", 0, 0.5, 0.25], ["Se", "4f", 0, 0.5, 0.5865]], "relaxed_in": "r²SCAN+rVV10", "starting_structure": "a calculated one, made by putting other elements into a structure from the Materials Project or the Crystallography Open Database and relaxing it with the learned potential PET-OMat"}, "ground_state": {"method": "r²SCAN+rVV10", "program": "our DFT code", "energy_above_hull_meV_per_atom": 16, "magnetic_order": "none"}, "notes_on_the_results": {"notes": ["Charges from +3 to −3 were calculated, in a supercell of 54 atoms whose images lie 12.5 Å apart. There, at one mean-value k-point, away from Γ, VASP relaxed 18 defect structures with PBEsol, and then, with r²SCAN+rVV10, the best at each charge that the defect held. A relaxation stops, often at its first step in the second functional, once it is predicted to gain under 4 meV more in the first or 8 meV in the second, and that gain is counted. One that runs out of steps may have up to 50 meV left. The size correction (after Kumagai and Oba) uses a static permittivity of 10.1 to 11.3 by axis, from our DFT code's perturbation theory with r²SCAN. That functional gives this crystal a direct gap of only 0.37 eV, so the permittivity is a rough one, from a coarse k-mesh that avoids the points of high symmetry.", "As the Fermi level rises through the gap, the defect's charge goes from +1 to −1. (+1/−1) lies 1.02 eV above the valence-band top and 0.08 eV below the conduction-band bottom. It takes more than one electron at once, but there the charge 0 lies 0.07 eV higher by a hydrogen-like estimate, so near that a negative U isn't shown.", "Counting from the valence-band top, the study from r²SCAN+rVV10's energies, in HSE06's gap of 0.9 eV, has (+1/−1) at 0.75 eV. That puts (+1/−1) 0.10 eV below HSE06's conduction-band bottom.", "At a charge of +1, its 4 nearest In (at first 2.55 Å away) move by up to 0.9 Å outwards and 0.5 Å inwards. At a charge of −1, its 4 nearest In (at first 2.55 Å away) move about 0.35 Å inwards.", "The study in r²SCAN has these doubts, which the hybrid hasn't tested. With the Fermi level at the valence-band top, Se on P's site and a distant vacancy of Se together cost 0.7 eV less, so there this vacancy may turn into such a pair.", "The level (+1/−1) lies so near the conduction-band bottom that the charge −1 may not be stable."]}, "run_times": {"this_property": ["Our DFT code, r²SCAN DFPT permittivity and Born charges with their ground state (6 atoms, 243 k-points, further k-points of its own for the field's response): 28 s on 16 vCPUs (AMD EPYC).", "Our DFT code, RPA@r²SCAN dielectric matrix at one q-point with its ground state (6 atoms, 9 k-points, 673 empty bands, 150 eV screening cutoff): 22 s on 16 vCPUs (AMD EPYC).", "Our DFT code, DD-RSH-CAM single point (6 atoms, 147 k-points): 56 s on 16 vCPUs (AMD EPYC).", "Our DFT code, r²SCAN single point, 2 runs (6 atoms): 8 s (64 k-points) and 12 s (243 k-points) on 4 vCPUs (AMD EPYC).", "Our DFT code, r²SCAN single point with band energies, 4 runs (6 atoms): from 8 s (147 k-points, bands at 4 k-points) to 20 s (144 k-points, bands at 92 k-points) on 4 vCPUs (AMD EPYC), summing to 49 s.", "Our DFT code, HSE06 single point, 2 runs (6 atoms, 147 k-points): 35 to 42 s each on 16 vCPUs (AMD EPYC).", "Our DFT code, r²SCAN DFPT permittivity and Born charges with their ground state (6 atoms, 64 k-points): 3.1 min on 4 vCPUs (AMD EPYC).", "Our DFT code, r²SCAN DFPT Γ-point phonons with their ground state (6 atoms, 64 k-points): 12 min on 4 vCPUs (AMD EPYC).", "pydefect, finite-size charge corrections, 22 runs: 2 to 3 s each on 4 vCPUs (AMD EPYC), summing to 48 s.", "Its runs, timed or not, include those on the perfect crystal, and the semilocal search for the defect's structures."]}}